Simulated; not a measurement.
{"formula": "Hf3SnN2", "space_group": "P6_3/mmc", "property": "optical response and colour of a metal", "method": {"name": "r²SCAN", "program": "dft", "known_error": "In our tests on 21 metals, its reflectance near 633 nm missed the measured one by 4 percentage points in the median, but by 19 to 28 in copper, TiN and AuAl₂, and in an earlier test by 38 in VN."}, "notes": ["The spectrum is that of independent particles, without local fields or spin–orbit coupling. The free electrons' damping isn't calculated, but taken as 0.1 eV. The transitions between bands are smeared by 0.1 eV, and their lifetimes, which would smooth peaks and dips, are left out.", "A reflectance is a flat surface's at normal incidence, and the colour is that of its mirror reflection in daylight. They and ε are means over polarisations. The film is free-standing and has that mean ε, and the sunlight is AM1.5G. The sphere is far smaller than the wavelength, and a value for a range is a mean over photon energy.", "The lowest plasmon is taken as the first energy at which ε₁ rises through zero with an ε₂ under 2, or under 5 if that zero is sharp. The strongest peak of energy loss can lie far higher. Over 8 eV ε₁ often grazes zero, so the plasmon can be many eV wide, and another zero could have counted. Its energy hasn't been tested against measurement."], "structure": {"cell": {"a": 3.194, "c": 20.171}, "sites": [["Hf", "2a", 0, 0, 0], ["Hf", "4f", "1/3", "2/3", 0.1307], ["Sn", "2b", 0, 0, 0.25], ["N", "4f", "1/3", "2/3", 0.5629]], "relaxed_in": "r²SCAN", "starting_structure": "a calculated one from the Open Quantum Materials Database"}, "values": {"unscreened_plasma_energy_of_free_electrons_eV": 3.85, "least_unscreened_plasma_energy_over_polarisations_eV": 3.5, "polarisation_of_plasmon_and_onset": "across c", "lowest_plasmon_eV": 16.08, "interband_onset_eV": null, "reflectance_percent": {"450 nm": 60, "550 nm": 62, "633 nm": 64, "650 nm": 65}, "permittivity_at_633_nm": {"ε1": -7.1, "ε2": 29}, "interband_ε2": {"0.5 eV": 45, "0.75 eV": 43, "1 eV": 40, "1.25 eV": 32, "1.5 eV": 37, "2 eV": 27, "3 eV": 12, "5 eV": 6.2}, "plasmonic_quality_−ε1/ε2_at_633_nm": 0.25, "colour_CIELAB": {"L*": 83, "a*": 0, "b*": 2, "C*": 2}, "sunlight_absorbed_by_an_opaque_piece_percent": 39, "daylight_through_a_10_nm_film_percent": 17, "width_of_hyperbolic_range_eV": 0.0, "absorption_of_a_small_sphere_in_water_um2_per_um3": {"400 to 700 nm": 15, "700 to 1350 nm": 3.7}, "mean_interband_ε2_from_800_to_2500_nm": 38}, "ground_state": {"method": "r²SCAN", "program": "dft", "energy_above_hull_meV_per_atom": 52, "magnetic_order": "none"}, "notes_on_the_results": {"notes": ["The free electrons' plasma energy is 3.85 eV (4.0 across c and 3.5 along c). The plasmon is given for light polarised across c, where the crystal conducts best. That polarisation's ε₁ first rises through zero at 0.65 eV, but with an ε₂ of 48 that is too damped to count as a plasmon. The lowest zero that is sharp, or has little loss, is the plasmon at 16.08 eV.", "Up to 8 eV, the mean ε₂ of the transitions between bands has local peaks of 37 at 1.7 eV and 8.1 at 6.1 eV. For light polarised across c, the ε₂ of the transitions between bands is already over 1 at 0.3 eV, the lowest energy that is looked at, so no onset is given. A clear window, in which it stays under 1 just above the plasmon, is looked for only where the plasmon lies under 5 eV.", "Between 0.5 and 5 eV, a small sphere of it in water absorbs with its most prominent peak at 4.97 eV, where its cross-section for each volume is 73 μm² per μm³ and ε is −1.7 + 5.2i for the polarisation that absorbs most. The sphere's plasmon needs ε₁ near −3.5 and a small ε₂.", "From 3.71 eV to 5.40 eV, ε₁ is negative for one polarisation and positive for another, and that is the widest of several such stretches. But to count as hyperbolic it has to be larger in size than ε₂ in both, and no such range is 0.05 eV wide. Within that stretch it comes nearest at 4.80 eV, where ε is −2.8 + 5.9i across c and 5.0 + 7.0i along c."]}, "run_times": {"this_property": ["r²SCAN single point with independent-particle optics (12 atoms, 588 k-points, 190 bands, k·p interpolation between the k-points): 5.8 min on 4 vCPUs (Intel Xeon)."]}}